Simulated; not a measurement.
{"formula": "Ba4La3YTe8", "space_group": "R-3m", "property": "optical response and colour of a metal", "method": {"name": "r²SCAN+rVV10", "program": "dft", "known_error": "In our tests on 21 metals, its reflectance near 633 nm missed the measured one by 4 percentage points in the median, but by 19 to 28 in copper, TiN and AuAl₂, and in an earlier test by 38 in VN."}, "notes": ["The spectrum is that of independent particles, without local fields or spin–orbit coupling. The free electrons' damping isn't calculated, but taken as 0.1 eV. The transitions between bands are smeared by 0.1 eV, and their lifetimes, which would smooth peaks and dips, are left out.", "A reflectance is a flat surface's at normal incidence, and the colour is that of its mirror reflection in daylight. They and ε are means over polarisations. The film is free-standing and has that mean ε, and the sunlight is AM1.5G. The sphere is far smaller than the wavelength, and a value for a range is a mean over photon energy. The dip is the lowest clear local minimum from 390 to 750 nm, and its place is only rough.", "r²SCAN+rVV10 misplaces the f levels of La, so the transitions from or to them are unreliable.", "The lowest plasmon is taken as the first energy at which ε₁ rises through zero with an ε₂ under 2, or under 5 if that zero is sharp. The strongest peak of energy loss can lie far higher. Over 8 eV ε₁ often grazes zero, so the plasmon can be many eV wide, and another zero could have counted. Its energy hasn't been tested against measurement."], "values": {"unscreened_plasma_energy_of_free_electrons_eV": 3.48, "least_unscreened_plasma_energy_over_polarisations_eV": 3.26, "polarisation_of_plasmon_and_onset": "none, as they are those of the mean ε", "lowest_plasmon_eV": 11.13, "interband_onset_eV": null, "reflectance_percent": {"450 nm": 21, "550 nm": 11, "633 nm": 9, "650 nm": 9}, "permittivity_at_633_nm": {"ε1": 2.4, "ε2": 1.5}, "dip_in_reflectance": {"wavelength_nm": 630, "reflectance_percent": 9}, "interband_ε2": {"0.5 eV": 6.5, "0.75 eV": 2.4, "1 eV": 1.1, "1.25 eV": 1.4, "1.5 eV": 1.9, "2 eV": 1.3, "3 eV": 2.7, "5 eV": 7.9}, "colour_CIELAB": {"L*": 40, "a*": 3, "b*": -20, "C*": 20}, "sunlight_absorbed_by_an_opaque_piece_percent": 67, "daylight_through_a_10_nm_film_percent": 87, "width_of_hyperbolic_range_eV": 0.0, "absorption_of_a_small_sphere_in_water_um2_per_um3": {"400 to 700 nm": 5.5, "700 to 1350 nm": 25}, "mean_interband_ε2_from_800_to_2500_nm": 2.1}, "structure": {"cell": {"a": 9.325, "c": 23.56}, "sites": [["Ba", "3a", 0, 0, 0], ["Ba", "9e", 0.5, 0, 0], ["La", "9d", 0.5, 0, 0.5], ["Y", "3b", 0, 0, 0.5], ["Te", "6c", 0, 0, 0.2437], ["Te", "18h", 0.1623, 0.8377, 0.5751]], "relaxed_in": "r²SCAN+rVV10", "starting_structure": "a calculated one from the Alexandria database"}, "ground_state": {"method": "r²SCAN+rVV10", "program": "dft", "energy_above_hull_meV_per_atom": 32, "magnetic_order": "none"}, "notes_on_the_results": {"notes": ["The free electrons' plasma energy is 3.48 eV (3.6 across c and 3.3 along c). The mean ε₁ first rises through zero at 1.41 eV, but with an ε₂ of 2.1 that is too damped to count as a plasmon. With such a loss a zero counts only if its width is under a fifth of its energy, and this one's width is 0.43 eV. The lowest zero that is sharp, or has little loss, is the plasmon at 11.13 eV. By axis, the lowest plasmons are: none under 8 eV (a zero at 1.43 eV is too damped) across c and 1.40 eV along c.", "Up to 8 eV, the mean ε₂ of the transitions between bands has local peaks of 2.1 at 1.6 eV and 8.4 at 5.7 eV. It is already over 1 at 0.3 eV, the lowest energy that is looked at, so no onset is given. But it falls under 1 higher up. Counting only energies below 5 eV, it stays there longest from 2.16 eV, and that stretch ends at 2.72 eV. A clear window, in which it stays under 1 just above the plasmon, is looked for only where the plasmon lies under 5 eV.", "At 633 nm, depending on the polarisation, it reflects 8% across c and 10% along c, a contrast of 3 points by the unrounded values.", "Between 0.5 and 5 eV, a small sphere of it in water absorbs with its most prominent peak at 1.16 eV, where its cross-section for each volume is 63 μm² per μm³ and ε is −3.6 + 1.8i. The sphere's plasmon needs ε₁ near −3.5 and a small ε₂.", "From 5.90 eV to 6.59 eV, ε₁ is negative for one polarisation and positive for another. But to count as hyperbolic it has to be larger in size than ε₂ in both, and no such range is 0.05 eV wide. Within that stretch it comes nearest at 6.16 eV, where ε is −0.73 + 6.9i across c and 1.3 + 7.7i along c."]}, "run_times": {"this_property": ["r²SCAN+rVV10 single point with independent-particle optics (16 atoms, 5×5×5 k-mesh, 323 bands, k·p interpolation between the k-points): 82 s on 16 vCPUs (Intel Xeon)."]}}